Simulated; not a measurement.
{"formula": "Sc6Zn2ON", "space_group": "Fm-3m", "property": "relaxed structure and formation energy", "method": {"name": "r²SCAN", "program": "dft", "known_error": "On compounds other than oxides and halides in our tests, it missed measured formation enthalpies by 0.06 eV per atom and volumes by 1.6% on average. Its competing phases and elements may have used one too. Put on one zero, their energies agreed within 0.13 meV per atom in nine of ten, but about one magnetic run in fifty ended in another state."}, "notes": ["A learned potential took the relaxation's first steps, and DFT finished it. No distortion of lower symmetry was looked for, except any that an order of spins or orbitals brings, so the crystal may be unstable against one.", "The hull is built from a list of measured and predicted phases of these elements, in the same method. Most of those were relaxed by a learned potential and then loosely by DFT, which in a few left the potential's cell as it was.", "In our tests the cohesive energies of 22 transition metals missed by 0.4 eV per atom on average, and a compound carries its elements' errors in proportion.", "The states at the Fermi level are averaged over about 0.1 eV.", "Our list of phases has no other structure of this formula, so none was compared."], "structure": {"cell": {"a": 8.732}, "sites": [["Sc", "24e", 0.2518, 0, 0], ["Zn", "8c", 0.25, 0.25, 0.25], ["O", "4a", 0, 0, 0], ["N", "4b", 0.5, 0.5, 0.5]], "relaxed_in": "r²SCAN", "before_relaxation": {"source": "a calculated one from the Alexandria database", "space_group": "Fm-3m", "cell": {"a": 8.787}, "sites": [["Sc", "24e", 0.2521, 0, 0], ["Zn", "8c", 0.25, 0.25, 0.25], ["O", "4a", 0, 0, 0], ["N", "4b", 0.5, 0.5, 0.5]]}}, "values": {"formation_energy_eV_per_atom": -1.322, "energy_above_hull_meV_per_atom": 0, "cohesive_energy_eV_per_atom": 4.8, "band_gap_eV": 0.0, "states_at_fermi_level_per_eV_per_atom": 0.38, "unenhanced_sommerfeld_coefficient_mJ_per_K2_per_mol_of_atoms": 0.9, "density_g_per_cm3": 4.29, "volume_Å3_per_atom": 16.65, "magnetic_order": "none", "dimensions_of_bonding": 3, "is_polar": false, "nearest_neighbours_Å": {"Sc–N": 2.17, "Sc–O": 2.2, "Sc–Zn": 3.09}, "neighbours": {"Sc": "1 N at 2.17 Å, 1 O at 2.20 Å (N–Sc–O 180°), 8 Sc (4 at 3.06 and 4 at 3.11 Å) and 4 Zn at 3.09 Å", "Zn": "12 Sc at 3.09 Å [cuboctahedron]", "O": "6 Sc at 2.20 Å [OSc₆ octahedron]", "N": "6 Sc at 2.17 Å [NSc₆ octahedron]"}, "lowest_mixture_of_other_formulas": [{"formula": "Sc3ZnN", "space_group": "R-3c", "share_of_atoms": 0.5, "formation_energy_eV_per_atom": -1.109, "structure_is_from": "OQMD"}, {"formula": "Sc3ZnO", "space_group": "Pm-3m", "share_of_atoms": 0.5, "formation_energy_eV_per_atom": -1.517, "structure_is_from": "OQMD"}], "energy_above_that_mixture_meV_per_atom": -9}, "notes_on_the_results": {"notes": ["The formation energy is relative to hcp Sc (ferromagnetic in r²SCAN, unlike the real metal; the moments lower that metal by about 40 meV per Sc atom), hcp Zn, O₂ molecules and N₂ molecules.", "The relaxed crystal is itself among the listed phases, one from Alexandria.", "No lower state came from starting with parallel spins."]}, "run_times": {"relaxation_and_ground_state": ["The learned potential PET-MAD, first guess at the structure, which DFT may not use (10 atoms): 11 s on 4 vCPUs (AMD EPYC).", "r²SCAN single point, 5 runs (10 atoms): from 7 s (6×6×6 k-mesh, light settings) to 10 s (8×8×8 k-mesh) on 4 vCPUs (AMD EPYC), summing to 45 s.", "r²SCAN relaxation (10 atoms, 6×6×6 k-mesh, 4 steps): 8 s on 4 vCPUs (AMD EPYC).", "r²SCAN single point with band energies (10 atoms, 7×7×7 k-mesh, bands at 68 k-points): 14 s on 4 vCPUs (AMD EPYC).", "Together these used 5.2 vCPU-minutes."]}}